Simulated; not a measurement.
{"material": "amorphous SiO₂/largely crystalline HfO₂ with an oxide layer of 75% Ge and 25% Nb", "family": "dipole layers between amorphous silica and largely crystalline hafnia", "design": {"dopant": "Nb", "codopant": "Ge", "share": 75}, "added_cations_1e14_per_cm2": {"Ge": 5.44, "Nb": 1.81}, "method": "Learned potentials made this structure. NEP89 quenched the two films, and PET-MAD relaxed them, and then, with every mass set to 25 u, melted the middle of the stack at 5000 K, held it at 3200 K for 4.5 ps, cooled it to 1400 K in 9 ps and then to 100 K, and relaxed it. r²SCAN at 500 eV (PAW, Γ point, dipole correction) then relaxed it for up to 12 steps, towards 0.12 eV/Å. Atoms tagged 0 stayed where the potentials put them, and those tagged 2 moved as one body. The undoped stacks' and crystalline oxides' values were calculated beforehand in the DFT code, with the same PAW files. A threshold shift is the vacuum step of a blank, which is the same stack with a layer of HfO₂, less this stack's.", "check_against_measurements": "This method missed its check: for six elements, differences between mean shifts were 0.32 V off, where 0.25 was allowed and predicting no change gives 0.44. That supports a large change's direction, and not its size. The other quantities are unchecked. No measured shift was compared for Ge. No measured shift was compared for Nb.", "limits": "There is no silicon channel, gate metal or fixed charge, and the layer was put at the interface by hand. The potentials have no explicit long-range electrostatics. PET-MAD's energies favour large dipoles more than r²SCAN's do, so it probably exaggerates differences between layers. The slab's free faces can set its gap. The melt's height is fixed by an assumed volume for each oxide, which the added thickness mostly repeats.", "note": "This is one small glass. Its step scatters from glass to glass by 0.6 to 1.2 V, depending on the layer, so only the mean of many is a prediction. A state's shares are as the DFT code divides it among the atoms, and another division would give other shares.", "zero_of_the_shifts": "The blank only adds HfO₂ to HfO₂, which should shift nothing, yet its vacuum step lies 0.26 ± 0.05 V from that of the stack with no layer, for an unknown cause. So the zero of these shifts is unsure by about that much, and those from the blank were mostly more negative than the measured ones. This layer's mean shift is negative from the blank and positive from the stack with no layer, so the calculation doesn't show which way it moves a threshold.", "threshold_shift_of_all_cells_V": {"mean": -0.084, "standard_error": 0.078, "cells": 128, "mean_from_the_stack_with_no_layer": 0.18}, "r2SCAN": {"vacuum_step_hafnia_less_silica_eV": -0.925, "slab_gap_eV": 3.301, "highest_filled_state_shares": {"Si": 0.0, "O": 0.94, "Hf": 0.06, "Ge": 0.0, "Nb": 0.0}, "lowest_empty_state_shares": {"Si": 0.02, "O": 0.35, "Hf": 0.05, "Ge": 0.02, "Nb": 0.57}, "threshold_shift_V": -0.235, "largest_force_left_eV_per_angstrom": 0.202, "dopants": {"Ge": {"effective_coordination_number": 4.04, "oxygen_bond_angstrom": 1.76, "share_of_its_oxygens_on_Si": 0.26, "share_of_its_oxygens_on_Hf": 0.61}, "Nb": {"effective_coordination_number": 3.98, "oxygen_bond_angstrom": 1.861, "share_of_its_oxygens_on_Si": 0.25, "share_of_its_oxygens_on_Hf": 0.5}}, "Si_O_Si_bridges": 43, "oxygens_on_one_Si": 10, "O_O_bonds": 0}, "structure_from_the_learned_potentials": {"cell_angstrom": [10.5, 10.5, 30.0], "elements": "Si Si O O Si O Si O Si Si O O O O O O Si O O Si O O Si O O O O O Si O O O O Si O O Si Si O O Si O Si Si O O Si Si O O O O O O Si O O O O O O O Si O O Si O Si Si O O Si O O O O O O Hf O Hf O O O Hf O O O O O O O Hf O O Hf O O O Hf O Hf Hf Hf Hf O Hf O Hf Hf O Hf O O O O O Hf O O Hf Hf O O Hf Hf O O O O O O O O O Hf Hf O O O Hf O Hf Hf Ge O O O O Ge Nb O O O Ge O Ge O O O O Ge O O O O Nb O Ge", "tags": "0101000011100001110111100100111111100110000111000101011000111001111011102221111221112111112212221111212212212112212121122121211112111222112111121111111111111111111111111", "positions_angstrom": [[4.026, 0.804, 6.375], [6.138, 7.512, 16.222], [7.85, 9.579, 5.528], [7.405, 6.799, 10.36], [6.425, 9.243, 6.286], [7.815, 1.216, 8.742], [9.622, 6.257, 6.204], [5.628, 2.714, 9.022], [4.38, 8.085, 10.829], [2.961, 2.596, 11.045], [2.832, 7.676, 11.106], [0.784, 2.546, 5.684], [5.471, 4.987, 5.735], [0.204, 5.222, 5.503], [9.85, 6.064, 7.822], [4.993, 7.514, 9.415], [6.906, 2.035, 9.821], [1.384, 10.183, 9.845], [6.724, 6.075, 7.796], [6.231, 6.446, 9.288], [10.153, 4.377, 9.792], [2.192, 3.261, 12.34], [9.54, 3.217, 10.72], [9.876, 7.841, 5.857], [8.093, 5.905, 5.694], [4.444, 9.706, 10.788], [2.8, 4.302, 5.623], [1.184, 4.244, 7.696], [7.019, 7.093, 11.923], [6.396, 0.988, 10.964], [1.483, 6.217, 9.511], [3.599, 3.929, 10.417], [6.07, 8.645, 15.092], [4.726, 4.027, 9.294], [5.712, 5.085, 9.945], [3.598, 0.368, 7.908], [8.024, 10.09, 8.652], [1.38, 6.946, 10.965], [5.455, 7.564, 11.97], [4.524, 2.376, 6.218], [1.084, 0.961, 5.987], [5.212, 10.276, 5.902], [9.383, 9.387, 6.098], [9.217, 8.767, 11.233], [6.698, 4.076, 15.412], [2.389, 1.909, 9.676], [1.238, 4.073, 6.084], [2.177, 0.593, 8.697], [4.113, 4.438, 7.876], [5.254, 10.286, 13.17], [6.049, 7.687, 5.888], [4.055, 1.652, 11.74], [2.629, 0.649, 5.506], [8.295, 9.297, 10.008], [5.851, 10.172, 14.656], [6.734, 9.429, 7.888], [9.28, 9.691, 7.704], [1.032, 0.646, 7.574], [7.932, 3.099, 10.508], [9.888, 3.655, 12.264], [1.181, 5.922, 12.206], [10.432, 10.447, 5.405], [4.257, 4.004, 6.318], [7.593, 6.74, 16.073], [2.536, 1.446, 14.617], [0.501, 0.485, 10.987], [8.171, 8.176, 12.331], [0.467, 5.274, 8.716], [5.06, 0.402, 11.687], [4.998, 6.445, 15.888], [10.237, 1.788, 10.379], [6.55, 6.152, 6.201], [5.478, 9.81, 23.783], [7.944, 8.391, 22.44], [2.929, 9.934, 23.896], [6.198, 2.09, 17.818], [0.532, 10.086, 19.628], [0.184, 1.218, 21.818], [0.352, 5.208, 16.18], [10.452, 9.961, 23.939], [9.78, 1.387, 23.586], [8.747, 8.421, 18.473], [0.262, 8.295, 21.967], [9.106, 6.232, 20.12], [9.547, 4.724, 23.453], [9.884, 10.123, 11.763], [2.32, 6.261, 16.29], [8.453, 2.269, 16.528], [0.902, 7.865, 17.794], [0.274, 4.76, 21.843], [3.04, 6.591, 23.824], [7.968, 4.539, 22.269], [10.398, 1.54, 19.68], [0.544, 3.05, 23.733], [8.413, 6.417, 23.914], [6.7, 9.995, 22.213], [1.457, 0.902, 12.215], [3.784, 4.971, 13.921], [5.374, 5.024, 21.783], [0.029, 4.956, 19.734], [5.508, 1.335, 21.977], [5.503, 8.479, 19.604], [4.183, 8.273, 23.334], [1.873, 3.046, 22.207], [7.999, 6.551, 18.55], [2.696, 8.3, 21.92], [1.585, 9.997, 22.29], [0.359, 2.212, 17.716], [4.235, 1.087, 23.587], [8.061, 3.139, 18.451], [3.811, 5.062, 18.703], [9.605, 8.066, 23.491], [0.353, 6.476, 23.795], [5.352, 8.385, 21.668], [2.774, 4.838, 21.979], [6.226, 7.869, 17.779], [5.761, 1.777, 24.595], [2.719, 3.21, 18.381], [10.326, 1.568, 14.759], [8.631, 2.996, 24.295], [6.909, 6.365, 22.396], [5.452, 4.619, 19.786], [8.019, 0.907, 22.865], [6.636, 10.139, 20.243], [4.303, 4.974, 23.488], [6.461, 2.092, 15.841], [1.482, 3.008, 20.082], [4.232, 2.813, 19.735], [2.82, 7.733, 14.246], [3.459, 3.051, 23.657], [1.308, 4.797, 18.044], [1.502, 6.366, 20.138], [10.422, 6.925, 15.461], [5.532, 6.803, 23.77], [2.713, 1.182, 22.065], [1.666, 6.501, 22.226], [5.698, 1.408, 19.7], [9.386, 3.337, 19.963], [5.991, 4.33, 24.275], [3.343, 3.539, 16.378], [1.399, 8.294, 15.612], [8.627, 1.192, 18.983], [2.506, 6.658, 18.443], [6.82, 2.844, 23.355], [9.97, 1.326, 16.461], [9.32, 4.567, 14.889], [4.966, 0.385, 15.896], [5.061, 2.512, 14.38], [6.512, 6.65, 20.124], [3.528, 6.338, 14.932], [7.736, 5.357, 14.748], [0.858, 9.544, 14.224], [9.312, 5.017, 17.763], [10.292, 10.1, 16.807], [1.126, 0.698, 13.938], [1.281, 4.232, 14.559], [3.782, 10.488, 17.222], [6.796, 4.821, 18.305], [7.176, 0.563, 14.8], [6.774, 3.038, 20.156], [2.963, 9.096, 16.694], [0.892, 4.345, 12.851], [4.798, 10.264, 18.644], [10.483, 7.796, 10.909], [7.208, 5.88, 12.992], [2.864, 1.328, 17.746], [3.383, 3.17, 14.607], [3.727, 7.853, 19.32], [10.299, 9.128, 18.35]]}, "structure_after_r2SCAN": {"cell_angstrom": [10.5, 10.5, 30.0], "elements": "Si Si O O Si O Si O Si Si O O O O O O Si O O Si O O Si O O O O O Si O O O O Si O O Si Si O O Si O Si Si O O Si Si O O O O O O Si O O O O O O O Si O O Si O Si Si O O Si O O O O O O Hf O Hf O O O Hf O O O O O O O Hf O O Hf O O O Hf O Hf Hf Hf Hf O Hf O Hf Hf O Hf O O O O O Hf O O Hf Hf O O Hf Hf O O O O O O O O O Hf Hf O O O Hf O Hf Hf Ge O O O O Ge Nb O O O Ge O Ge O O O O Ge O O O O Nb O Ge", "tags": "0101000011100001110111100100111111100110000111000101011000111001111011102221111221112111112212221111212212212112212121122121211112111222112111121111111111111111111111111", "positions_angstrom": [[4.026, 0.804, 6.375], [6.626, 7.692, 15.981], [7.85, 9.579, 5.528], [7.396, 6.861, 10.269], [6.425, 9.243, 6.286], [7.815, 1.216, 8.742], [9.622, 6.257, 6.204], [5.628, 2.714, 9.022], [4.374, 8.131, 10.814], [2.871, 2.559, 11.096], [2.849, 7.67, 11.1], [0.784, 2.546, 5.684], [5.471, 4.987, 5.735], [0.204, 5.222, 5.503], [9.85, 6.064, 7.822], [4.97, 7.551, 9.394], [6.923, 2.061, 9.799], [1.404, 10.141, 9.808], [6.724, 6.075, 7.796], [6.184, 6.454, 9.264], [10.162, 4.371, 9.785], [2.266, 3.399, 12.409], [9.566, 3.192, 10.695], [9.876, 7.841, 5.857], [8.093, 5.905, 5.694], [4.402, 9.754, 10.787], [2.8, 4.302, 5.623], [1.184, 4.244, 7.696], [7.056, 7.178, 11.823], [6.428, 0.987, 10.911], [1.489, 6.215, 9.504], [3.538, 3.876, 10.399], [6.513, 8.858, 14.907], [4.686, 4.006, 9.312], [5.647, 5.114, 9.947], [3.598, 0.368, 7.908], [8.024, 10.09, 8.652], [1.402, 6.928, 10.967], [5.506, 7.656, 11.929], [4.524, 2.376, 6.218], [1.084, 0.961, 5.987], [5.212, 10.276, 5.902], [9.383, 9.387, 6.098], [9.313, 8.825, 11.238], [7.422, 4.248, 15.264], [2.369, 1.91, 9.649], [1.238, 4.073, 6.084], [2.177, 0.593, 8.697], [4.113, 4.438, 7.876], [5.405, 10.389, 13.102], [6.049, 7.687, 5.888], [4.108, 1.721, 11.726], [2.629, 0.649, 5.506], [8.372, 9.379, 10.039], [6.22, 10.364, 14.468], [6.734, 9.429, 7.888], [9.28, 9.691, 7.704], [1.032, 0.646, 7.574], [7.949, 3.117, 10.497], [9.993, 3.537, 12.227], [1.177, 5.928, 12.21], [10.432, 10.447, 5.405], [4.257, 4.004, 6.318], [8.107, 6.976, 15.799], [3.028, 1.616, 14.41], [0.545, 0.519, 10.9], [8.231, 8.212, 12.297], [0.467, 5.274, 8.716], [5.086, 0.457, 11.632], [5.573, 6.563, 15.531], [10.191, 1.744, 10.275], [6.55, 6.152, 6.201], [6.011, 10.121, 23.553], [8.477, 8.702, 22.211], [3.461, 10.245, 23.666], [6.719, 2.337, 17.573], [1.028, 10.364, 19.408], [0.714, 1.534, 21.589], [0.871, 5.54, 16.028], [10.984, 10.272, 23.71], [10.313, 1.698, 23.357], [9.219, 8.724, 18.188], [0.793, 8.596, 21.741], [9.657, 6.541, 19.825], [10.08, 5.036, 23.224], [10.054, 10.137, 11.81], [2.856, 6.54, 16.091], [8.97, 2.447, 16.287], [1.396, 8.11, 17.616], [0.802, 5.062, 21.61], [3.572, 6.902, 23.594], [8.501, 4.85, 22.04], [10.931, 1.831, 19.454], [1.076, 3.361, 23.503], [8.946, 6.728, 23.684], [7.232, 10.306, 21.984], [1.623, 1.142, 11.96], [4.059, 5.211, 13.654], [5.916, 5.312, 21.551], [0.569, 5.241, 19.53], [6.041, 1.646, 21.748], [6.065, 8.757, 19.384], [4.716, 8.584, 23.105], [2.406, 3.357, 21.978], [8.52, 6.819, 18.283], [3.229, 8.611, 21.691], [2.117, 10.308, 22.06], [0.895, 2.51, 17.485], [4.768, 1.398, 23.357], [8.58, 3.411, 18.176], [4.339, 5.354, 18.473], [10.138, 8.377, 23.262], [0.886, 6.788, 23.566], [5.898, 8.682, 21.44], [3.306, 5.149, 21.75], [6.684, 8.041, 17.537], [6.294, 2.088, 24.365], [3.24, 3.506, 18.152], [10.795, 1.802, 14.547], [9.163, 3.308, 24.066], [7.442, 6.676, 22.167], [5.98, 4.903, 19.555], [8.552, 1.218, 22.636], [7.18, 10.438, 20.012], [4.835, 5.285, 23.259], [6.961, 2.284, 15.586], [2.005, 3.312, 19.857], [4.761, 3.109, 19.491], [3.363, 8.033, 14.066], [3.992, 3.362, 23.428], [1.83, 5.105, 17.852], [2.04, 6.666, 19.925], [10.966, 7.252, 15.281], [6.064, 7.114, 23.541], [3.246, 1.493, 21.836], [2.199, 6.812, 21.996], [6.214, 1.689, 19.467], [9.905, 3.628, 19.687], [6.524, 4.641, 24.045], [3.774, 3.809, 16.156], [1.925, 8.593, 15.417], [9.185, 1.465, 18.719], [3.053, 6.974, 18.246], [7.353, 3.155, 23.126], [10.513, 1.577, 16.268], [9.913, 5.095, 14.266], [5.451, 0.614, 15.749], [5.51, 2.849, 14.246], [7.073, 6.934, 19.894], [4.016, 6.582, 14.69], [8.186, 5.617, 14.447], [1.385, 9.78, 13.974], [9.805, 5.277, 17.452], [10.894, 10.356, 16.59], [1.588, 0.944, 13.739], [1.653, 4.32, 14.6], [4.264, 10.741, 17.064], [7.317, 5.101, 18.07], [7.544, 0.769, 14.448], [7.307, 3.313, 19.89], [3.488, 9.301, 16.586], [0.852, 4.395, 12.99], [5.3, 10.533, 18.467], [10.52, 7.806, 10.895], [7.267, 5.91, 12.826], [3.359, 1.595, 17.566], [3.774, 3.418, 14.385], [4.288, 8.123, 19.156], [10.801, 9.391, 18.14]]}, "run_times": ["melt and quench of 2 cells with the learned potential PET-MAD, 64 runs (169 atoms): 3,325 to 6,371 s each on 4 vCPUs (AMD EPYC, Intel Xeon).", "r²SCAN relaxation, 128 runs (169 atoms): 109 to 1,990 s each on 16 vCPUs (AMD EPYC, Intel Xeon).", "HSE06 single point, 4 runs (169 atoms): 419 to 728 s each on 16 vCPUs (AMD EPYC, Intel Xeon)."]}